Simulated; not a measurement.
{"formula": "PtSbS", "space_group": "P2_13", "property": "phonon spectrum", "method": {"name": "harmonic phonons by finite displacements in r²SCAN", "program": "The DFT code for the forces and phonopy 4.13 for the interpolation, with our own scripts for the force constants and sums", "known_error": "In our tests on crystals that r²SCAN makes metals without moments, the entropy at 298 K was typically 2% from the measured one and at worst 13% too low (13 crystals), the highest optical frequency at Γ, without any longitudinal shift, typically 4% and at worst 14% (14), and the zone's boundary wasn't tested."}, "notes": ["The force constants are from frozen waves at 4 distinct wavevectors, on a superlattice that is at least 12 Å across.", "The electrons are smeared by 0.15 eV, which weakens any anomaly that comes from the Fermi surface.", "The sums over the modes are given whether or not the crystal survives to each temperature, and leave out anharmonicity, thermal expansion and the electrons' part.", "The k-points can move a metal's low modes far: in our tests a denser mesh raised one by half in one metal, and made a large imaginary one real in another.", "An instability that the Fermi surface causes between the calculated wavevectors could be missed, as could a weak one to a uniform strain.", "The Debye temperature is that of a Debye spectrum with the same mean frequency, and can lie far from the usual one, which rests on the sound waves.", "The dispersion's lines are in the reciprocal axes of the conventional cell, and run from Γ up to the wave that doubles the primitive cell. A point with * is interpolated, which is least sure for the lowest branches, and can make a real mode imaginary.", "The values leave out spin–orbit coupling."], "structure": {"cell": {"a": 6.244}, "sites": [["Pt", "4a", 0.2572, 0.2572, 0.2572], ["Sb", "4a", 0.6285, 0.6285, 0.6285], ["S", "4a", 0.8619, 0.8619, 0.8619]], "relaxed_in": "r²SCAN", "starting_structure": "a calculated one from the Materials Project"}, "values": {"has_imaginary_modes": false, "highest_frequency_cm-1": 287, "optical_frequencies_at_gamma_cm-1": [77, 77, 77, 77, 80, 80, 97, 97, 97, 135, 135, 135, 135, 173, 173, 177, 177, 177, 182, 182, 182, 208, 208, 208, 209, 209, 247, 247, 247, 274, 278, 278, 278], "frequencies_at_zone_boundary_cm-1": {"X": [45, 45, 48, 48, 75, 75, 89, 89, 89, 89, 94, 94, 123, 123, 130, 130, 173, 173, 175, 175, 183, 183, 185, 185, 197, 197, 208, 208, 218, 218, 248, 248, 278, 278, 287, 287], "M": [60, 60, 66, 66, 73, 73, 83, 83, 95, 95, 97, 97, 118, 118, 119, 119, 166, 166, 170, 170, 177, 177, 187, 187, 204, 204, 204, 204, 225, 225, 244, 244, 280, 280, 286, 286], "R": [71, 71, 71, 71, 82, 82, 82, 82, 98, 98, 98, 98, 115, 115, 115, 115, 158, 158, 158, 158, 190, 190, 190, 190, 205, 205, 205, 205, 226, 226, 226, 226, 281, 281, 281, 281]}, "dispersion_cm-1": {"(ζ, 0, 0)": {"ζ = 0": [0, 0, 0, 77, 77, 77, 77, 80, 80, 97, 97, 97, 135, 135, 135, 135, 173, 173, 177, 177, 177, 182, 182, 182, 208, 208, 208, 209, 209, 247, 247, 247, 274, 278, 278, 278], "ζ = 1/4*": [22, 25, 48, 65, 70, 75, 82, 86, 86, 93, 93, 98, 127, 128, 134, 135, 172, 174, 174, 177, 180, 182, 185, 186, 197, 204, 206, 208, 215, 235, 248, 248, 276, 277, 282, 284], "ζ = 1/2": [45, 45, 48, 48, 75, 75, 89, 89, 89, 89, 94, 94, 123, 123, 130, 130, 173, 173, 175, 175, 183, 183, 185, 185, 197, 197, 208, 208, 218, 218, 248, 248, 278, 278, 287, 287]}, "(ζ, ζ, 0)": {"ζ = 0": [0, 0, 0, 77, 77, 77, 77, 80, 80, 97, 97, 97, 135, 135, 135, 135, 173, 173, 177, 177, 177, 182, 182, 182, 208, 208, 208, 209, 209, 247, 247, 247, 274, 278, 278, 278], "ζ = 1/4*": [33, 36, 63, 65, 72, 77, 80, 82, 88, 91, 93, 98, 123, 124, 130, 132, 169, 172, 174, 177, 179, 181, 185, 188, 196, 202, 207, 210, 214, 233, 246, 247, 277, 279, 284, 285], "ζ = 1/2": [60, 60, 66, 66, 73, 73, 83, 83, 95, 95, 97, 97, 118, 118, 119, 119, 166, 166, 170, 170, 177, 177, 187, 187, 204, 204, 204, 204, 225, 225, 244, 244, 280, 280, 286, 286]}, "(ζ, ζ, ζ)": {"ζ = 0": [0, 0, 0, 77, 77, 77, 77, 80, 80, 97, 97, 97, 135, 135, 135, 135, 173, 173, 177, 177, 177, 182, 182, 182, 208, 208, 208, 209, 209, 247, 247, 247, 274, 278, 278, 278], "ζ = 1/4*": [43, 43, 69, 71, 72, 79, 81, 84, 86, 90, 95, 98, 120, 121, 126, 129, 166, 168, 173, 173, 179, 181, 186, 191, 198, 200, 209, 210, 215, 231, 243, 246, 277, 279, 284, 286], "ζ = 1/2": [71, 71, 71, 71, 82, 82, 82, 82, 98, 98, 98, 98, 115, 115, 115, 115, 158, 158, 158, 158, 190, 190, 190, 190, 205, 205, 205, 205, 226, 226, 226, 226, 281, 281, 281, 281]}}, "density_of_states": {"bin_width_cm-1": 20, "percent_of_modes": [0, 2, 5, 10, 17, 4, 8, 0, 14, 10, 11, 4, 5, 6, 6]}, "mean_frequency_cm-1": 158, "mean_frequency_by_element_cm-1": {"Pt": 102, "Sb": 148, "S": 225}, "debye_temperature_of_the_mean_frequency_K": 304, "widest_gap_cm-1": 25, "branch_groups": [{"branches": 12, "range_cm-1": [0, 101], "kinetic_energy_percent": {"Pt": 66, "Sb": 30}}, {"branches": 4, "range_cm-1": [115, 136], "kinetic_energy_percent": {"Pt": 53, "Sb": 40}}, {"branches": 16, "range_cm-1": [159, 249], "kinetic_energy_percent": {"S": 48, "Sb": 40, "Pt": 12}}, {"branches": 4, "range_cm-1": [274, 287], "kinetic_energy_percent": {"S": 88, "Sb": 12}}], "zero_point_energy_meV_per_atom": 29.4, "vibrational_free_energy_meV_per_atom": {"50 K": 29, "100 K": 24, "200 K": 4, "298 K": -28, "600 K": -169, "1000 K": -414}, "vibrational_entropy_J_per_K_mol_atoms": {"50 K": 4.4, "100 K": 12.8, "200 K": 26.4, "298 K": 35.5, "600 K": 52.4, "1000 K": 65.1}, "isochoric_heat_capacity_J_per_K_mol_atoms": {"50 K": 8.1, "100 K": 16.4, "200 K": 22.1, "298 K": 23.6, "600 K": 24.6, "1000 K": 24.8}, "isochoric_specific_heat_at_298_K_J_per_g_K": 0.203, "mean_on_site_force_constant_N_per_m": {"Pt": 141, "Sb": 181, "S": 101}, "rms_displacement_along_one_axis_at_298_K_Å": {"Pt": 0.084, "Sb": 0.082, "S": 0.092}, "rms_displacement_along_one_axis_at_0_K_Å": {"Pt": 0.032, "Sb": 0.034, "S": 0.051}}, "measured": ["Measured: Debye temperature 256 K (ullmannite-type cubic, ceramic, calorimetric, heat capacity)."], "ground_state": {"method": "r²SCAN", "program": "dft", "energy_above_hull_meV_per_atom": 29, "magnetic_order": "none"}, "notes_on_the_results": {"notes": ["The zone's boundary is listed only where a wave doubles the cell. The softest mode there has 58% of its kinetic energy on Pt and 34% on Sb, and moves the atoms mostly across the wavevector."]}, "run_times": {"this_property": ["r²SCAN single point (12 atoms, 432 k-points): 53 s on 4 vCPUs (Intel Xeon).", "r²SCAN single point, 28 runs: from 40 s (12 atoms, 432 k-points) to 3.6 min (24 atoms, 216 k-points) on 16 vCPUs, summing to 59 min.", "phonopy, phonon spectrum and thermal properties from given force constants (12 atoms): 2 s on 4 vCPUs (Intel Xeon).", "phonopy, phonon density of states from given force constants (12 atoms): 2 s on 4 vCPUs (Intel Xeon).", "phonopy, phonon dispersion from given force constants (12 atoms): 1 s on 4 vCPUs (Intel Xeon).", "Together these used 16 vCPU-hours."]}}